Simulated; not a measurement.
{"formula": "CaSc3Ni8", "space_group": "R3m", "property": "optical response and colour of a metal", "method": {"name": "r²SCAN", "program": "dft", "known_error": "In our tests on 21 metals, its reflectance near 633 nm missed the measured one by 4 percentage points in the median, but by 19 to 28 in copper, TiN and AuAl₂, and in an earlier test by 38 in VN."}, "notes": ["The spectrum is that of independent particles, without local fields or spin–orbit coupling. The free electrons' damping isn't calculated, but taken as 0.1 eV. The transitions between bands are smeared by 0.1 eV, and their lifetimes, which would smooth peaks and dips, are left out.", "A reflectance is a flat surface's at normal incidence, and the colour is that of its mirror reflection in daylight. They and ε are means over polarisations. The film is free-standing and has that mean ε, and the sunlight is AM1.5G. The sphere is far smaller than the wavelength, and a value for a range is a mean over photon energy.", "The lowest plasmon is taken as the first energy at which ε₁ rises through zero with an ε₂ under 2, or under 5 if that zero is sharp. The strongest peak of energy loss can lie far higher. Over 8 eV ε₁ often grazes zero, so the plasmon can be many eV wide, and another zero could have counted. Its energy hasn't been tested against measurement."], "structure": {"cell": {"a": 4.885, "c": 23.943}, "sites": [["Ca", "3a", 0, 0, 0], ["Sc", "3a", 0, 0, 0.1257], ["Sc", "3a", 0, 0, 0.5004], ["Sc", "3a", 0, 0, 0.6243], ["Ni", "3a", 0, 0, 0.3126], ["Ni", "3a", 0, 0, 0.8128], ["Ni", "9b", 0.1653, 0.8347, 0.3984], ["Ni", "9b", 0.1684, 0.8316, 0.894]], "relaxed_in": "r²SCAN", "starting_structure": "a calculated one from the Alexandria database"}, "values": {"unscreened_plasma_energy_of_free_electrons_eV": 3.11, "polarisation_of_plasmon_and_onset": "none, as they are those of the mean ε", "lowest_plasmon_eV": 9.78, "interband_onset_eV": null, "reflectance_percent": {"450 nm": 54, "550 nm": 63, "633 nm": 64, "650 nm": 65}, "permittivity_at_633_nm": {"ε1": -9.1, "ε2": 22}, "interband_ε2": {"0.5 eV": 82, "0.75 eV": 75, "1 eV": 43, "1.25 eV": 35, "1.5 eV": 38, "2 eV": 21, "3 eV": 12, "5 eV": 7.6}, "plasmonic_quality_−ε1/ε2_at_633_nm": 0.42, "colour_CIELAB": {"L*": 83, "a*": -1, "b*": 7, "C*": 7}, "sunlight_absorbed_by_an_opaque_piece_percent": 36, "daylight_through_a_10_nm_film_percent": 23, "width_of_hyperbolic_range_eV": 0.0, "absorption_of_a_small_sphere_in_water_um2_per_um3": {"400 to 700 nm": 17, "700 to 1350 nm": 3.9}, "mean_interband_ε2_from_800_to_2500_nm": 52}, "ground_state": {"method": "r²SCAN", "program": "dft", "energy_above_hull_meV_per_atom": 20, "magnetic_order": "none"}, "notes_on_the_results": {"notes": ["The free electrons' plasma energy is 3.11 eV (3.1 across c and 3.2 along c). With the transitions between bands, the lowest plasmon lies at 9.78 eV, where the mean ε₁ rises through zero and ε₂, with the free electrons' part, is 1.6.", "The mean ε₂ of the transitions between bands is already over 1 at 0.3 eV, the lowest energy that is looked at, so no onset is given. A clear window, in which it stays under 1 just above the plasmon, is looked for only where the plasmon lies under 5 eV.", "The absorption of a small sphere of it in water has no strong, clear peak between 0.5 and 5 eV, but rises to 69 μm² per μm³ by 5 eV. The sphere's plasmon needs ε₁ near −3.5 and a small ε₂."]}, "run_times": {"this_property": ["r²SCAN single point with independent-particle optics (12 atoms, 392 k-points, 206 bands, k·p interpolation between the k-points): 2.8 min on 4 vCPUs (AMD EPYC)."]}}